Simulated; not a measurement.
{"formula": "BaCuScTe3", "space_group": "Cmcm", "property": "surface energy and band edges", "of": {"face": "(1 3 0)", "termination": "Cu, with Ba at 0.46 Å beneath it as cut"}, "method": {"name": "r²SCAN+rVV10 on a slab, with HSE06 for the band edges that are marked so", "program": "dft", "known_error": "In our tests on ten faces, ionisation energies were on average 0.4 eV off in HSE06 and 0.8 in r²SCAN, and up to 1.1 and 1.7 too low (MgO), and seven faces' affinities 0.3 and 0.4 eV off on average, and up to 0.9 and 1.2; the surface energy is untested."}, "notes": ["The cut breaks 5.6 Ba–Te (3.46 to 3.50 Å), 3.7 Sc–Te (2.96 Å) and 1.9 Cu–Te (2.62 Å) bonds per nm², for the two new faces together.", "The slab is bare and stoichiometric. A learned potential (PET-OMat) chose its cut and starting positions, from which r²SCAN+rVV10 relaxed it, with its middle held. A reconstruction may have been missed.", "The remaining notes are on the crystal's structure and ground state.", "r²SCAN+rVV10 puts Cu's and Ag's filled d levels too high, so such a compound's gap is typically 0.6 to 1.1 eV too narrow, and can close.", "With spin–orbit coupling a gap in r²SCAN+rVV10 is usually too narrow, so it needn't be nearer the real one than the gap without."], "values": {"surface_energy_J_per_m2": 0.48, "ionisation_energy_eV": 3.87, "electron_affinity_eV": 3.45, "ionisation_energy_hse06_eV": 4.1, "electron_affinity_hse06_eV": 3.25, "gap_at_face_eV": 0.42, "tensile_surface_stress_averaged_over_directions_N_per_m": 0.6, "outer_atoms_move_out_from_slab_middle_A": {"Cu": -0.59}}, "structure": {"cell": {"a": 4.317, "b": 14.662, "c": 10.981}, "sites": [["Ba", "4c", 0, 0.2485, 0.25], ["Cu", "4c", 0, 0.5344, 0.25], ["Sc", "4a", 0, 0, 0], ["Te", "4c", 0, 0.9328, 0.25], ["Te", "8f", 0, 0.3672, 0.5523]], "relaxed_in": "r²SCAN+rVV10", "starting_structure": "a calculated one, made by putting other elements into a structure from the Materials Project or the Crystallography Open Database and relaxing it with the learned potential PET-OMat", "slab": {"atoms": 72, "thickness_A": 19.4, "surface_cell": {"a": 9.78, "b": 10.98, "gamma": 90.0}}}, "ground_state": {"method": "r²SCAN+rVV10", "program": "dft", "energy_above_hull_meV_per_atom": 0, "magnetic_order": "none"}, "notes_on_the_results": {"notes": ["The values leave out spin–orbit coupling, which takes the crystal's gap from 0.42 to 0.22 eV, and can move both band edges."]}, "run_times": {"this_property": ["The learned potential PET-OMat, first guess at the structure, which DFT may not use (12 atoms): 8 s on 4 vCPUs (AMD EPYC).", "The learned potential PET-OMat, screening and relaxations of candidate slabs, 3 runs (at most 128 atoms): from 45 s (1 face) to 7.1 min (14 faces) on 16 vCPUs (AMD EPYC), summing to 9.0 min.", "r²SCAN+rVV10 relaxation in a fixed cell, 6 runs (cell with vacuum): from 47 s (24 atoms, 12 k-points, 5 steps) to 3.0 min (60 atoms, 12 k-points, 7 steps) on 16 vCPUs (AMD EPYC), summing to 9.8 min.", "r²SCAN+rVV10 single point, 9 runs: from 18 s (24 atoms, 56 k-points) to 66 s (72 atoms, 9 k-points, cell with vacuum) on 16 vCPUs (AMD EPYC), summing to 5.5 min.", "r²SCAN+rVV10 single point, 3 runs: from 20 s (12 atoms, 99 k-points) to 61 s (24 atoms, 8 k-points, cell with vacuum) on 4 vCPUs (AMD EPYC), summing to 1.9 min.", "r²SCAN+rVV10 single point with band energies, 3 runs (cell with vacuum): from 1.9 min (60 atoms, 14 k-points, bands at 15 k-points) to 2.3 min (48 atoms, 14 k-points, bands at 21 k-points) on 16 vCPUs (AMD EPYC), summing to 6.1 min.", "r²SCAN+rVV10 single point with band energies, 2 runs (12 atoms, bands at 1 k-point): 16 s (60 k-points) and 17 s (81 k-points) on 4 vCPUs (AMD EPYC).", "HSE06 single point, 5 runs: from 23 s (12 atoms, 60 k-points) to 4.5 min (36 atoms, 4 k-points, cell with vacuum) on 16 vCPUs, summing to 11 min.", "Together these used 11 vCPU-hours.", "These runs were for 3 cuts of its faces together."]}}